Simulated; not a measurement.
{"formula": "La2Zn3Ga4Sn", "space_group": "P-4m2", "property": "electric field gradients and quadrupole couplings", "method": {"name": "r²SCAN", "program": "dft", "known_error": "In our tests on 74 crystals, 83 quadrupole couplings of various elements lay typically 10% from the measured ones, and within 25% four times in five, though small ones can be far off."}, "notes": ["The gradients are for atoms at rest. Vzz is the tensor's principal value of largest size. A coupling is the size of eQVzz/h, for the isotope's tabulated quadrupole moment Q (Stone, IAEA, INDC(NDS)-0833, 2021). A site's number counts its element's sites in the structure's order.", "Spin–orbit coupling is left out, which can move the gradients at and beside Sn. In our tests it moved some heavy elements' by next to nothing, and Bi's in Bi₂Se₃ by over half.", "The remaining notes are on the crystal's structure and ground state.", "r²SCAN puts grey tin, the reference for Sn, about 0.1 eV per atom too far below white tin, the metal (against the real difference in Mehl et al., arXiv:2010.07168). So a metal's formation energy can be about 0.1 eV too high for each Sn atom, as our fit to measured intermetallics also finds, with a wide scatter. That changes its energy above the hull only where elemental Sn is a competing phase."], "caution": "Some of these results are doubtful; see the notes after them.", "structure": {"cell": {"a": 4.396, "c": 10.67}, "sites": [["La", "2g", 0, 0.5, 0.2611], ["Zn", "1a", 0, 0, 0], ["Zn", "2g", 0, 0.5, 0.6235], ["Ga", "1c", 0.5, 0.5, 0.5], ["Ga", "1d", 0, 0, 0.5], ["Ga", "2g", 0, 0.5, 0.8515], ["Sn", "1b", 0.5, 0.5, 0]], "relaxed_in": "r²SCAN", "starting_structure": "a calculated one from the Alexandria database"}, "values": {"sites": {"La": {"Vzz_1e21_V_per_m2": 4.96, "asymmetry": 0.67, "isotope": "139La", "quadrupole_coupling_size_MHz": 24.7, "highest_NQR_line_MHz": 5.05}, "Zn1": {"Vzz_1e21_V_per_m2": -4.75, "asymmetry": 0.0, "isotope": "67Zn", "quadrupole_coupling_size_MHz": 14.0, "highest_NQR_line_MHz": 4.2}, "Zn2": {"Vzz_1e21_V_per_m2": -0.37, "asymmetry": 0.93, "isotope": "67Zn", "quadrupole_coupling_size_MHz": 1.1, "highest_NQR_line_MHz": 0.293}, "Ga1": {"Vzz_1e21_V_per_m2": -7.52, "asymmetry": 0.0, "Vzz_axis": "along c", "isotope": "69Ga", "quadrupole_coupling_size_MHz": 31.1, "highest_NQR_line_MHz": 15.5}, "Ga2": {"Vzz_1e21_V_per_m2": -8.39, "asymmetry": 0.0, "Vzz_axis": "along c", "isotope": "69Ga", "quadrupole_coupling_size_MHz": 34.7, "highest_NQR_line_MHz": 17.4}, "Ga3": {"Vzz_1e21_V_per_m2": 3.25, "asymmetry": 0.25, "Vzz_axis": "at right angles to c", "isotope": "69Ga", "quadrupole_coupling_size_MHz": 13.4, "highest_NQR_line_MHz": 6.79}, "Sn": {"Vzz_1e21_V_per_m2": -10.6, "asymmetry": 0.0}}}, "ground_state": {"method": "r²SCAN", "program": "dft", "energy_above_hull_meV_per_atom": 51, "magnetic_order": "none"}, "notes_on_the_results": {"notes": ["By Löwdin's projections, Ga1's p orbital along the axis of Vzz holds 1.03 electrons, and the two across it 0.80 each on average; Ga2's p orbital along the axis of Vzz holds 1.04 electrons, and the two across it 0.79 each on average; Ga3's p orbital along the axis of Vzz holds 0.75 electrons, and the two across it 0.97 each on average. These counts move charge from anions to cations, so they compare only between sites with like neighbours, and to about 0.03 electron. In our tests such counts followed large changes of a gradient, but not always those of about 10%.", "At La, Zn1, Zn2 and Sn, a coarser mesh of k-points may change the gradient by up to a quarter, or by 0.04 × 10²¹ V/m² where it is small.", "Where the asymmetry is near 1, Vzz's sign and axis say little."]}, "run_times": {"this_property": ["r²SCAN single point with electric field gradients, 2 runs (10 atoms): 19 s (968 k-points) and 32 s (1,960 k-points) on 16 vCPUs (AMD EPYC).", "r²SCAN single point (10 atoms, 432 k-points): 34 s on 4 vCPUs (AMD EPYC).", "Together these used 16 vCPU-minutes."]}}